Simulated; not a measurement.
{"formula": "CsFeRuAs2", "space_group": "I-4m2", "property": "magnetic ground state among collinear orders", "method": {"name": "r²SCAN", "program": "dft", "known_error": "On metals of V to Ni other than oxides and halides in our tests, it told rightly whether a magnet has a net moment or is an antiferromagnet in 82 of 96, made strong magnets' net moments 14% too large on average, and gave moments to 13 of 22 that have no magnetic order. Its competing phases and elements may have used any of our builds. Put on one zero, their energies agreed within 0.13 meV per atom in nine of ten, but about one magnetic run in fifty ended in another state."}, "notes": ["The moments are spins alone, and a site's is that within a sphere whose radius is about 0.4 of its atom's shortest bond.", "r²SCAN puts the magnetic metals Cr, Fe and Co too low in energy beside many of their compounds, so one that has been made can seem unstable, most of all where that element is among its competing phases.", "Plain r²SCAN's moments in the antiferromagnetic metals that we tested were about right where the measured ones are large, but 1 to 2 μB too high where those are about 2 μB or less. Plain r²SCAN also gives moments, small or large, to many metals that have no magnetic order."], "caution": "Some of these results are doubtful; see the notes after them.", "values": {"magnetic_order": "antiferromagnetic", "kind_of_order_is_decided_in_this_method": true, "net_moment_μB_per_formula_unit": 0.0, "site_moments_μB": {"Fe": [2.45, -2.45]}, "list_of_orders": [{"order": "the ground state's order (spins opposed in all of the Fe–Fe pairs at 3.85 Å and half at 8.29 Å)", "energy_meV_per_magnetic_atom": -4.7}, {"order": "parallel spins", "energy_meV_per_magnetic_atom": 0}, {"order": "spins opposed in none of the Fe–Fe pairs at 3.85 Å and all at 8.29 Å", "energy_meV_per_magnetic_atom": 1.1}, {"order": "spins opposed in 3/4 of the Fe–Fe pairs at 3.85 Å and half at 8.29 Å", "energy_meV_per_magnetic_atom": 9.3}]}, "structure": {"cell": {"a": 3.895, "c": 15.407}, "sites": [["Cs", "2a", 0, 0, 0], ["Fe", "2c", 0, 0.5, 0.25], ["Ru", "2d", 0, 0.5, 0.75], ["As", "4e", 0, 0, 0.3432]], "relaxed_in": "r²SCAN", "starting_structure": "a calculated one from the Open Quantum Materials Database"}, "ground_state": {"method": "r²SCAN", "program": "dft", "energy_above_hull_meV_per_atom": 42}, "notes_on_the_results": {"notes": ["By their coarse meshes of k-points, the list's energies can be several meV off.", "Spins are opposed in all of the Fe–Fe pairs at 3.89 Å and in none at 5.51 Å. The spins form alternating (110) layers, 2.8 Å apart.", "This is the lowest state found from six collinear starts. The list's distances and energies, per Fe, are from rougher runs with fewer k-points, on the structure relaxed from parallel spins. With the two compared states relaxed and with the full k-points, this state lies 18.5 meV per Fe below parallel spins. The list leaves out further states, from +35 up.", "This order ends lower than in the list, after a relaxation that strains the crystal by up to 1.6%."]}}